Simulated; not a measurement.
{"what": "Modifying a surface, as before an etch: added S, on bare NiSi(010), in the setting Pnma, whose b is the shortest axis", "coverage": "12 S atoms in the cell, which is 10.6 per nm², or 3 for each (1×1) cell of the unreconstructed face", "series": "The coverage changes, through 1, 4, 8, 12 and 16 in the cell.", "method": "Plane-wave PAW DFT in our DFT code, with a smooth cutoff centred on 570 eV, a shifted 3×3 mesh, a dipole correction, and Gaussian smearing of 0.2 eV, extrapolated to zero. Slabs and gases were relaxed in r²SCAN+rVV10. RPBE and rev-vdW-DF2 are single points on the r²SCAN+rVV10 structures and lattice, and of those only rev-vdW-DF2 has dispersion. The cell keeps the untreated lattice, so a modified layer can be strained. Energies have no zero-point, thermal or spin–orbit terms, and none is a barrier. Each slab's energy had a search for lower electronic states, spin-polarised ones included. Each gas is the lowest of a few shapes, in each functional's own lowest spin, which needn't be the measured ground state.", "starting_surface": "Ni₄₀Si₄₀, over 112.9 Å². The slab was cut from the bulk crystal, with 5 atomic layers. The lowest 2 are held at the bulk's places. This five-layer slab takes a (1×2) distortion of up to 0.5 Å, which is calculated and not a measured one, and an adsorbate can change it.", "search": "Basin hopping with short anneals, on the learned potentials PET-MAD-XS and PET-MAD-S (1.6), which have no spin, tried 13,285 structures, with the added atoms on the surface, in its bonds and beneath it. From the lowest, 200 more were tried on another learned potential. The lowest structures with other added elements were also tried here, first on a learned potential. The surface's own atoms could move, but none was added or lost. A structure didn't count if a molecule had come off, if two like added atoms had bonded, if one lay among the held atoms, or if it stood over 6 Å above the starting top. DFT calculated 20 of them and relaxed 5, with PET-MAD-S choosing the optimiser's steps. DFT ranked them without spin, apart from the few that had a search for lower states, and then tried 18 of the others again with spin. The lowest in this cell needn't be the real surface's form, nor one that it can reach.", "known_errors": "This surface's values haven't been checked against measurements. On elemental metals, r²SCAN+rVV10 overbound 14 measured adatoms by a mean 12% of their bonds (0.41 eV), and RPBE erred by 5%. Against nine measured enthalpies of reactions among main-group gases, the bare electronic energies were off by a mean 2% (0.16 eV) in r²SCAN+rVV10, 8% in RPBE, 5% in rev-vdW-DF2 and 2% in HSE06. Against four of tungsten's fluorides, which also lack spin–orbit coupling, r²SCAN+rVV10 overbound by a mean 7% (0.9 eV). Removal energies haven't been checked against measurements, and aren't etch rates. They can jump by several eV between coverages, with how well the hole heals. Of about 1,600 whose remaining atoms another calculation also reached, a fifth were over 10% lower with the rest in its lowest known form. RPBE's removal energies can be far below the others'. In one test each on Si, TiN and HfO₂, relaxing the slabs in RPBE at its own volume raised them by 1, 5 and 19% (up to 0.65 eV), which closed under a fifth of that difference. A second search, twice as hard and from another seed, ended over 0.05 eV a cell above or below the first in 3 of 78 plain overlayers, and in 33 of 76 rebuilt layers. Those 33 differed by a median 3% of the mean reaction energy (0.04 eV), and four by over 10%. On the same structures and one k-point, VASP differed from our DFT code by a mean 0.7% in both 173 reaction energies (0.01 eV) and 100 removal energies (0.03 eV). Lower structures can still have been missed. A rebuilt layer's shift of levels depends on the structure that its search ended in, which all the methods share. In 76 such layers a second search moved it by a mean 22% (0.24 eV) in r²SCAN+rVV10, and by up to 2 eV, with a change of sign. It moved 78 plain overlayers' shifts by a mean 4%, and seven of those by 0.05 to 0.5 eV.", "lowest_structure_in_r²SCAN+rVV10": "Back bonds broken in the cell: 16. Added atoms that lie beneath a neighbour: 2. Atoms other than H, N, O, S and halogens that lie over 1.2 Å from the starting places that they best match: 3 Si (up to 3.1 Å; 3 lifted by over 1.5 Å, and at most 2.3).", "reaction_energies_eV (negative is downhill)": [{"reaction": "1/2 S₂(g) → S(surface)", "mean_from_the_starting_surface": {"r²SCAN+rVV10": -2.04, "RPBE": -1.44, "rev-vdW-DF2": -1.94}, "methods_on_its_sign": "they agree", "mean_from_8_to_12_in_the_cell": {"r²SCAN+rVV10": -1.09, "RPBE": -0.61, "rev-vdW-DF2": -1.1}}, {"reaction": "S(g) → S(surface)", "mean_from_the_starting_surface": {"r²SCAN+rVV10": -4.46, "RPBE": -3.79, "rev-vdW-DF2": -4.4}, "methods_on_its_sign": "they agree"}, {"reaction": "H₂S(g) → S(surface) + H₂(g)", "mean_from_the_starting_surface": {"r²SCAN+rVV10": -1.22, "RPBE": -0.68, "rev-vdW-DF2": -1.17}, "methods_on_its_sign": "they agree"}], "taking_off_an_atom": {"about": "The energy to take one atom of the surface into the gas, alone or with ligands from within 5 Å. PET-MAD-S ranked up to 12 unlike atoms that have enough within that reach, mostly with only their own and the nearest others, and DFT relaxed what the easiest of those left behind. That had no further search, so each value is an upper bound on its reaction's energy in this cell. A lone atom was taken from a modified site. Bonds and moves are net changes, since a like atom can drop into the hole. Only these products were tried.", "from_this_surface": [{"leaves_as": "Ni(g)", "its_unpaired_electrons_in_r²SCAN+rVV10": 2, "energy_eV": {"r²SCAN+rVV10": 5.79, "RPBE": 4.9, "rev-vdW-DF2": 5.72}, "methods_on_the_sign": "they agree", "bonds_cut": {"Ni–Si": 3, "Ni–S": 1}, "atoms_tried": 8, "largest_move_of_the_rest_Å": 0.25}, {"leaves_as": "SiS(g)", "its_unpaired_electrons_in_r²SCAN+rVV10": 0, "energy_eV": {"r²SCAN+rVV10": 3.34, "RPBE": 2.27, "rev-vdW-DF2": 2.96}, "methods_on_the_sign": "they agree", "bonds_cut": {"Si–S": 2, "Si–Si": 1, "Ni–S": 1}, "net_bonds_gained_by_the_rest": {"Si–S": 1, "Ni–S": 1}, "its_ligands": "It had 1 of its 1 ligand already.", "atoms_tried": 8, "largest_move_of_the_rest_Å": 1.74}], "from_the_starting_surface": [{"leaves_as": "Ni(g)", "its_unpaired_electrons_in_r²SCAN+rVV10": 2, "energy_eV": {"r²SCAN+rVV10": 5.79, "RPBE": 5.2, "rev-vdW-DF2": 5.89}, "methods_on_the_sign": "they agree", "bonds_cut": {"Ni–Si": 4}, "atoms_tried": 3, "largest_move_of_the_rest_Å": 0.39, "with_the_rest_in_its_lowest_known_form": {"about": "Another calculation reached a lower structure of the remaining atoms, by taking NiO off the surface with added O (1 in the cell). Getting there from this one may take several hops, which weren't calculated.", "energy_eV": {"r²SCAN+rVV10": 5.63, "RPBE": 5.11, "rev-vdW-DF2": 5.75}}}]}, "the_modified_layer": {"about": "All in r²SCAN+rVV10, as means over each group. For the surface's own atoms, two numbers are the values before and after the modification. Bonds are judged by distance. A back bond joins two of the starting surface's atoms, other than H and terminal groups, and counts as broken once it's 25% longer or another atom has gone into it. ICOHP (more negative for a stronger covalent bond, and not a bond energy) and the bond order ICOBI come from our DFT code's own, still provisional projection, and compare only between bonds of the same elements. Bader's charges are left out where their basins are in doubt. Löwdin's depend on the projection, and show only trends.", "added_atoms": [{"atoms": "3 S, bonded to 2 Si", "height_over_those_Å": 1.25, "Bader_charge_e": -1.29, "Löwdin_charge_e": -0.26, "S–Si": {"length_Å": 2.17, "range_Å": [2.14, 2.2], "ICOHP_eV": -6.39, "ICOBI": 0.9}}, {"atoms": "3 S, bonded to 1 Ni and 2 Si", "height_over_those_Å": 1.39, "Bader_charge_e": -1.14, "Löwdin_charge_e": -0.2, "S–Ni": {"length_Å": 2.344, "range_Å": [2.27, 2.42], "ICOHP_eV": -1.7, "ICOBI": 0.28}, "S–Si": {"length_Å": 2.239, "range_Å": [2.16, 2.37], "ICOHP_eV": -5.26, "ICOBI": 0.74}}, {"atoms": "2 S, bonded to 2 Ni and 1 Si", "height_over_those_Å": 1.09, "Bader_charge_e": -0.96, "Löwdin_charge_e": -0.34, "S–Ni": {"length_Å": 2.26, "range_Å": [2.18, 2.3], "ICOHP_eV": -2.14, "ICOBI": 0.31}, "S–Si": {"length_Å": 2.153, "ICOHP_eV": -6.39, "ICOBI": 0.87}}, {"atoms": "1 S, bonded to 4 Ni and 1 Si, with at least one of those over 0.6 Å above it", "height_over_those_Å": 0.51, "Bader_charge_e": -0.94, "Löwdin_charge_e": -0.36, "S–Ni": {"length_Å": 2.397, "range_Å": [2.25, 2.48], "ICOHP_eV": -1.55, "ICOBI": 0.21}, "S–Si": {"length_Å": 2.292, "ICOHP_eV": -4.94, "ICOBI": 0.69}}, {"atoms": "1 S, bonded to 3 Ni and 1 Si, with at least one of those over 0.6 Å above it", "height_over_those_Å": 0.63, "Bader_charge_e": -0.95, "Löwdin_charge_e": -0.37, "S–Ni": {"length_Å": 2.332, "range_Å": [2.11, 2.54], "ICOHP_eV": -1.83, "ICOBI": 0.24}, "S–Si": {"length_Å": 2.249, "ICOHP_eV": -5.13, "ICOBI": 0.69}}, {"atoms": "1 S, bonded to 4 Ni", "height_over_those_Å": 0.79, "Bader_charge_e": -0.64, "Löwdin_charge_e": -0.3, "S–Ni": {"length_Å": 2.24, "range_Å": [2.18, 2.29], "ICOHP_eV": -1.98, "ICOBI": 0.26}}, {"atoms": "1 S, bonded to 1 Ni and 1 Si", "height_over_those_Å": 0.96, "Bader_charge_e": -1.01, "Löwdin_charge_e": -0.41, "S–Si": {"length_Å": 2.115, "ICOHP_eV": -7.0, "ICOBI": 0.96}, "S–Ni": {"length_Å": 2.178, "ICOHP_eV": -2.68, "ICOBI": 0.38}}], "lowest_and_highest_added_atom_over_the_starting_top_Å": [-0.03, 3.56], "mean_distance_to_the_nearest_like_added_atom_Å": {"S": 3.23}, "the_surface's_atoms": [{"atoms": "5 Ni, bonded to 1 S of the added atoms", "rise_Å": 0.21, "Bader_charge_e": [-0.49, -0.31], "change_of_Löwdin_charge_e": 0.02, "back_bonds_an_atom": {"before": 5.2, "kept": 4.2, "broken": 1.0}, "kept_back_bonds": {"to": "Si", "length_Å": [2.295, 2.319], "ICOHP_eV": [-2.05, -2.05], "ICOBI": [0.313, 0.315]}}, {"atoms": "7 Ni, bonded to 2 S of the added atoms", "rise_Å": 0.2, "Bader_charge_e": [-0.5, -0.07], "change_of_Löwdin_charge_e": 0.06, "back_bonds_an_atom": {"before": 4.9, "kept": 3.3, "broken": 1.6}, "kept_back_bonds": {"to": "Si", "length_Å": [2.259, 2.314], "ICOHP_eV": [-2.17, -2.09], "ICOBI": [0.336, 0.335]}}, {"atoms": "2 Si, bonded to 1 S of the added atoms", "rise_Å": -0.07, "Bader_charge_e": [0.28, 1.08], "change_of_Löwdin_charge_e": 0.28, "back_bonds_an_atom": {"before": 5.0, "kept": 5.0}, "kept_back_bonds": {"to": "Ni, Si", "length_Å": [2.349, 2.343], "ICOHP_eV": [-2.53, -2.28], "ICOBI": [0.413, 0.347]}}, {"atoms": "2 Si, bonded to 2 S of the added atoms", "rise_Å": 0.11, "Bader_charge_e": [0.27, 1.34], "change_of_Löwdin_charge_e": 0.41, "back_bonds_an_atom": {"before": 5.0, "kept": 5.0}, "kept_back_bonds": {"to": "Ni, Si", "length_Å": [2.349, 2.44], "ICOHP_eV": [-2.53, -1.98], "ICOBI": [0.413, 0.296]}}, {"atoms": "1 lifted Si, bonded to 3 S of the added atoms", "rise_Å": 2.17, "Bader_charge_e": [0.3, 1.92], "change_of_Löwdin_charge_e": 0.89, "back_bonds_an_atom": {"before": 5.0, "kept": 0.0, "broken": 5.0, "new": {"Si": 1.0}}}, {"atoms": "2 lifted Si, bonded to 4 S of the added atoms", "rise_Å": 2.21, "Bader_charge_e": [0.3, 2.52], "change_of_Löwdin_charge_e": 1.01, "back_bonds_an_atom": {"before": 5.0, "kept": 0.0, "broken": 5.0}}], "broken_back_bonds_in_the_cell": 16}, "levels_eV": {"work_function_before_and_after": {"r²SCAN+rVV10": [4.78, 5.49], "RPBE": [4.55, 5.24], "rev-vdW-DF2": [4.87, 5.51]}, "its_change": {"r²SCAN+rVV10": 0.71, "RPBE": 0.69, "rev-vdW-DF2": 0.64}}, "other_structures": {"others_that_r²SCAN+rVV10_relaxed_to_within_0.01_to_0.2_eV_a_cell": 0, "some_with_other_sites_or_bonds (which needn't be the next lowest)": [{"r²SCAN+rVV10_energy_above_this_one_eV_a_cell": 0.25, "added_atoms": "3 S bonded to 2 Si; 3 S bonded to 4 Ni and 1 Si, with at least one of those over 0.6 Å above it; 2 S bonded to 1 Ni and 2 Si; 2 S bonded to 2 Ni and 1 Si; 1 S bonded to 1 Ni and 1 Si; 1 S bonded to 2 Ni and 2 Si. Broken bonds of the surface's own: 17. New ones: 1."}]}, "structure": {"about": "Relaxed in r²SCAN+rVV10, in Cartesian Å, and without its 32 deepest atoms.", "cell": [[10.179, 0.0, 0.0], [0.0, 11.095, 0.0], [0.0, 0.0, 26.0]], "added": ["S 2.97 6.66 12.18", "S 9.74 6.92 12.14", "S 6.44 6.53 11.79", "S 4.34 9.19 10.61", "S 1.30 4.43 10.48", "S 8.55 9.43 10.44", "S 8.95 2.00 10.16", "S 2.32 0.82 10.05", "S 5.32 1.92 9.97", "S 1.46 7.86 9.04", "S 8.87 6.05 8.99", "S 6.55 8.01 8.58"], "others": ["Si 1.25 6.52 10.89", "Si 4.57 7.09 10.76", "Si 8.14 7.31 10.70", "Si 7.13 2.33 8.83", "Ni 10.12 3.62 8.80", "Si 4.20 5.82 8.75", "Ni 10.07 9.45 8.73", "Si 4.18 0.53 8.62", "Ni 2.50 10.07 8.62", "Ni 2.42 4.37 8.60", "Ni 5.07 3.71 8.59", "Si 9.21 0.48 8.58", "Ni 4.96 9.50 8.55", "Si 1.72 2.21 8.52", "Ni 7.56 10.01 8.50", "Ni 7.57 4.47 8.46", "Ni 2.56 6.63 7.25", "Ni 0.06 7.20 7.19", "Ni 7.65 6.67 7.09", "Si 0.89 5.01 7.06", "Si 0.90 10.60 7.05", "Ni 5.10 7.25 7.05", "Si 5.95 5.07 7.04", "Ni 7.66 1.06 7.01", "Si 3.46 3.22 7.00", "Si 3.43 8.79 7.00", "Si 8.63 8.79 6.98", "Si 5.96 10.70 6.96", "Ni 0.08 1.72 6.95", "Si 8.59 3.23 6.95", "Ni 2.62 0.99 6.83", "Ni 5.10 1.71 6.80", "Si 1.59 7.76 5.42", "Si 9.28 6.07 5.42", "Ni 7.59 4.55 5.38", "Si 4.12 6.05 5.38", "Ni 2.47 4.51 5.37", "Ni 7.59 10.03 5.37", "Ni 5.02 3.85 5.35", "Ni 5.03 9.33 5.35", "Si 6.73 7.83 5.34", "Ni 10.15 9.36 5.33", "Ni 2.47 10.00 5.32", "Si 9.26 0.45 5.32", "Ni 10.13 3.84 5.32", "Si 6.74 2.35 5.31", "Si 1.63 2.35 5.28", "Si 4.18 0.38 5.23"]}, "run_times": ["r²SCAN+rVV10 relaxation of the starting surface in our DFT code, with other functionals' single points (80 atoms): 3,146 s on 16 vCPUs (Intel Xeon).", "r²SCAN+rVV10 relaxations of a gas in our DFT code, with other functionals' single points, 6 runs (1 to 3 atoms): 29 to 671 s each on 8 vCPUs (AMD EPYC).", "relaxations with the treatment undone, on the learned potential PET-MAD-S (1.6): 111 s on 32 vCPUs (Intel Xeon).", "r²SCAN+rVV10 relaxations of the surfaces that products leave behind, in our DFT code, with other functionals' single points, 2 runs (79 to 91 atoms): 815 to 2,189 s each on 32 vCPUs (AMD EPYC, Intel Xeon).", "basin hopping on the learned potentials PET-MAD-XS and PET-MAD-S (1.6), 2 runs (92 atoms): 1,982 to 2,055 s each on 16 vCPUs (AMD EPYC, Intel Xeon).", "random changes to structures, with no calculation: 7 s on 4 vCPUs (AMD EPYC).", "relaxations with a learned potential, and not DFT, 2 runs (92 atoms): 1 to 25 s each on one shared H100.", "r²SCAN+rVV10 relaxations of a coverage's candidates in our DFT code, with other functionals' single points, 2 runs (92 atoms): 3,366 to 4,772 s each on 32 vCPUs (AMD EPYC, Intel Xeon)."]}